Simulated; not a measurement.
{"formula": "Mg30MnVO32", "space_group": "P4/mmm", "property": "electric field gradients and quadrupole couplings", "method": {"name": "r²SCAN+U (U = 1.7 eV on Mn and 1 eV on V)", "program": "dft", "known_error": "In our tests on 74 crystals, none a known magnet or with a U, 83 quadrupole couplings lay typically 10% from the measured ones, but small ones can be far off, and in four salts with nearly degenerate d orbitals Fe's Mössbauer splittings were mostly 1.6 to 3 times too large."}, "notes": ["The gradients are for atoms at rest. Vzz is the tensor's principal value of largest size. A coupling is the size of eQVzz/h, for the isotope's tabulated quadrupole moment Q (Stone, IAEA, INDC(NDS)-0833, 2021). A site's number counts its element's sites in the structure's order.", "The gradients are those of the magnetic state, whose order, uneven filling of the orbitals or slight distortion can give a site a gradient or an asymmetry that the structure's symmetry forbids. Where it makes a site's atoms differ, the largest is given. An NQR line leaves out the hyperfine field of that order, which would split it.", "The remaining notes are on the crystal's structure and ground state.", "In our tests on oxides, the gap in r²SCAN with a U missed measured ones by 0.5 eV on average, and was about as often too wide as too narrow.", "r²SCAN+U can choose the wrong magnetic order, or give one to a crystal that really has none."], "caution": "Some of these results are doubtful; see the notes after them.", "structure": {"cell": {"a": 8.437, "c": 8.437}, "sites": [["Mg", "1a", 0, 0, 0], ["Mg", "1c", 0.5, 0.5, 0], ["Mg", "2e", 0, 0.5, 0.5], ["Mg", "2f", 0, 0.5, 0], ["Mg", "4j", 0.2501, 0.2501, 0], ["Mg", "4k", 0.2505, 0.2505, 0.5], ["Mg", "8s", 0.251, 0, 0.249], ["Mg", "8t", 0.2496, 0.5, 0.2495], ["Mn", "1b", 0, 0, 0.5], ["V", "1d", 0.5, 0.5, 0.5], ["O", "2g", 0, 0, 0.2433], ["O", "2h", 0.5, 0.5, 0.2454], ["O", "4i", 0, 0.5, 0.2486], ["O", "4l", 0.2507, 0, 0], ["O", "4m", 0.2561, 0, 0.5], ["O", "4n", 0.2498, 0.5, 0], ["O", "4o", 0.2462, 0.5, 0.5], ["O", "8r", 0.25, 0.25, 0.2503]], "relaxed_in": "r²SCAN+U (U = 1.7 eV on Mn and 1 eV on V)", "starting_structure": "a calculated one from the Materials Project"}, "values": {"sites": {"Mg1": {"Vzz_1e21_V_per_m2": -0.75, "asymmetry": 0.0, "isotope": "25Mg", "quadrupole_coupling_size_MHz": 3.6, "highest_NQR_line_MHz": 1.08}, "Mg2": {"Vzz_1e21_V_per_m2": -0.34, "asymmetry": 0.0, "isotope": "25Mg", "quadrupole_coupling_size_MHz": 1.63, "highest_NQR_line_MHz": 0.49}, "Mg3": {"Vzz_1e21_V_per_m2": -0.55, "asymmetry": 0.99, "isotope": "25Mg", "quadrupole_coupling_size_MHz": 2.65, "highest_NQR_line_MHz": 0.702}, "Mg4": {"Vzz_1e21_V_per_m2": -0.105, "asymmetry": 0.92, "isotope": "25Mg", "quadrupole_coupling_size_MHz": 0.504, "highest_NQR_line_MHz": 0.135}, "Mg5": {"Vzz_1e21_V_per_m2": 0.056, "asymmetry": 0.48, "isotope": "25Mg", "quadrupole_coupling_size_MHz": 0.268, "highest_NQR_line_MHz": 0.077}, "Mg6": {"Vzz_1e21_V_per_m2": 0.21, "asymmetry": 0.17, "isotope": "25Mg", "quadrupole_coupling_size_MHz": 0.991, "highest_NQR_line_MHz": 0.295}, "Mg7": {"Vzz_1e21_V_per_m2": 0.094, "asymmetry": 0.76, "isotope": "25Mg", "quadrupole_coupling_size_MHz": 0.452, "highest_NQR_line_MHz": 0.124}, "Mg8": {"Vzz_1e21_V_per_m2": 0.062, "asymmetry": 0.69, "isotope": "25Mg", "quadrupole_coupling_size_MHz": 0.297, "highest_NQR_line_MHz": 0.083}, "Mn": {"Vzz_1e21_V_per_m2": 0.18, "asymmetry": 0.0, "isotope": "55Mn", "quadrupole_coupling_size_MHz": 1.44, "highest_NQR_line_MHz": 0.431}, "V": {"Vzz_1e21_V_per_m2": 0.25, "asymmetry": 0.0, "Vzz_axis": "along c (towards a neighbouring O)", "isotope": "51V", "quadrupole_coupling_size_MHz": 0.315, "highest_NQR_line_MHz": 0.067}, "O1": {"Vzz_1e21_V_per_m2": 0.35, "asymmetry": 0.0, "isotope": "17O", "quadrupole_coupling_size_MHz": 0.219, "highest_NQR_line_MHz": 0.066}, "O2": {"Vzz_1e21_V_per_m2": 0.95, "asymmetry": 0.0, "isotope": "17O", "quadrupole_coupling_size_MHz": 0.587, "highest_NQR_line_MHz": 0.176}, "O3": {"Vzz_1e21_V_per_m2": -0.146, "asymmetry": 0.66, "isotope": "17O", "quadrupole_coupling_size_MHz": 0.091, "highest_NQR_line_MHz": 0.025}, "O4": {"Vzz_1e21_V_per_m2": 0.185, "asymmetry": 0.54, "isotope": "17O", "quadrupole_coupling_size_MHz": 0.115, "highest_NQR_line_MHz": 0.033}, "O5": {"Vzz_1e21_V_per_m2": 0.37, "asymmetry": 0.34, "isotope": "17O", "quadrupole_coupling_size_MHz": 0.229, "highest_NQR_line_MHz": 0.067}, "O6": {"Vzz_1e21_V_per_m2": 0.115, "asymmetry": 0.93, "isotope": "17O", "quadrupole_coupling_size_MHz": 0.071, "highest_NQR_line_MHz": 0.019}, "O7": {"Vzz_1e21_V_per_m2": 0.92, "asymmetry": 0.23, "isotope": "17O", "quadrupole_coupling_size_MHz": 0.568, "highest_NQR_line_MHz": 0.169}, "O8": {"Vzz_1e21_V_per_m2": 0.064, "asymmetry": 0.94, "isotope": "17O", "quadrupole_coupling_size_MHz": 0.04, "highest_NQR_line_MHz": 0.011}}}, "ground_state": {"method": "r²SCAN+U", "program": "dft", "energy_above_hull_meV_per_atom": 10, "magnetic_order": "ferrimagnetic", "kind_of_order_is_decided_in_this_method": false}, "notes_on_the_results": {"notes": ["By Löwdin's projections, V's d orbitals hold 3.71 electrons, and dxy + dx²−y² − (dxz + dyz)/2 − dz² is 0.00, with z along the axis of Vzz. These counts move charge from anions to cations, so they compare only between sites with like neighbours, and to about 0.03 electron. A positive imbalance makes Vzz more positive, but uneven p orbitals, which aren't counted, often outweigh it.", "Where the asymmetry is near 1, Vzz's sign and axis say little.", "The remaining notes are on the crystal's structure and ground state.", "The lowest calculated mixture of competing phases rests on the fitted energy of Mn, with which that metal's compounds are usually off by 0.1 eV for each of its atoms, and seldom by over 0.3. Alloys and other metal-rich compounds of Mn are left out in r²SCAN+U, and one of them might lower the mixture.", "The magnetic order is undecided, since the lowest states are too close to rank with confidence."]}, "run_times": {"this_property": ["r²SCAN+U single point with electric field gradients (64 atoms, 150 k-points, spin-polarised): 1.8 min on 16 vCPUs (AMD EPYC).", "r²SCAN+U single point (64 atoms, 150 k-points, spin-polarised): 2.3 min on 16 vCPUs (AMD EPYC).", "Together these used 66 vCPU-minutes."]}}